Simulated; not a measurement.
{"material": "KTa₀.₅Sb₀.₅O₃/Sr₀.₅Pb₀.₅Sn₀.₅Ge₀.₅O₃ on SrTiO₃(001)", "family": "junctions of perovskite oxides", "design": {"substrate": "SrTiO3", "face": "001", "first": "KTa0.5Sb0.5O3", "second": "Sr0.5Pb0.5Sn0.5Ge0.5O3"}, "junction": "KTa₀.₅Sb₀.₅O₃/Sr₀.₅Pb₀.₅Sn₀.₅Ge₀.₅O₃ on SrTiO₃(001)", "structure": "perovskite", "substrate": "SrTiO₃", "face": "(001)", "method": {"program": "dft", "version": "0.2.0 for most permittivities and relaxations of superlattices", "settings": "PAW at 520 eV. Each layer is relaxed in r²SCAN as a strained bulk crystal. Its band edges are those of a dielectric-dependent hybrid, which is PBE0 with its share of exact exchange set once to the inverse of the layer's electronic permittivity in r²SCAN. r²SCAN adds the shifts from a finer k-mesh and from spin–orbit coupling. The potentials at the atoms of an r²SCAN superlattice line up the two layers, whose middles are held while the interfaces relax, and the barriers are the mean of its two interfaces'."}, "check_against_measurements": {"summary": "The barrier for holes was compared with five measured junctions (Schafranek et al., 2011; Treske et al., 2015; Baniecki et al., 2017; Kim et al., 2019; Hoffmann et al., 2026), which are too few for a verdict. Two of the five are photoemission values that their authors think 0.3 and 0.4 eV too small, and two more junctions were left out since laboratories disagree. Its mean error was 0.58 eV in a value, more than the measured values' mean size of 0.34 eV, and 0.43 eV in a change between two junctions, which beats predicting no change (0.73 eV) only through one of the five. Two barriers calculated as 1.1 eV were measured as 0.16 and 0.30 eV, and one calculated as −0.54 eV as 0.15 eV. HSE06, which hadn't been chosen beforehand, did better on the same five, with 0.37 eV in a value and 0.16 eV in a change. The barrier for electrons did worse than predicting no change, with a mean error of 1.2 eV on six junctions, whose values were derived from valence offsets and gaps, or from tunnelling fits that their authors call underestimates (Kim et al., 2017 and 2019; Cho et al., 2021). Alloys and the gaps are unchecked.", "properties": {"barrier for holes": {"bar": "missed, with too few cases, an error in a change of 0.43 eV, against a bar of 0.35 and 0.73 for predicting no change, and an error in a value of 0.58 eV, against a bar of 0.17", "least_change_taken_as_resolved": "0.75 eV"}}, "failed": {"barrier for electrons": "an error in a change of 0.83 eV, against a bar of 0.13 and 0.27 for predicting no change"}}, "warnings": "An alloy is one small ordered cell, the interfaces are undoped, and the atoms don't vibrate. Whether a layer could be grown, or would relax its strain, separate or take another structure, is untested. Each bulk layer keeps a centre of inversion, so a ferroelectric is calculated unpolarised. The superlattice's free planes can polarise. In five junctions with a titanate, barring their moves in the plane changed the r²SCAN line-up by up to 0.05 eV. Relaxed in the DFT code's r²SCAN, eleven alloys' lattice constants lay from 0.1% below to 0.8% above the interpolated ones, so an alloy's strains can be out by that much. Two B cations in equal amounts are in rock-salt order, whose gap may be far from a random alloy's. The layers share an AO plane at one interface and a BO₂ plane at the other, and the barriers are the mean of the two. Those planes leave no charge even where the cations' valences differ, so any electron gas is left out.", "definitions": "The barrier for electrons is the second layer's conduction edge less the first's, and that for holes is the first's valence edge less the second's. Of the four methods, the last is the result, and the only one that the check against measurements speaks of. The substrate only sets the lattice in the plane. Strain is positive under tension, against a lattice that in an alloy is interpolated linearly between calculated ones.", "barriers_from_the_first_layer_into_the_second_eV": {"r²SCAN": {"electrons": -1.446, "holes": -0.702}, "HSE06": {"electrons": -1.619, "holes": -0.972}, "dielectric-dependent hybrid": {"electrons": -1.768, "holes": -1.172}, "that hybrid with spin–orbit coupling": {"electrons": -1.768, "holes": -1.179}}, "calculated_alignment": "straddling (type I)", "layers": [{"material": "KTa₀.₅Sb₀.₅O₃", "is_an_ordered_model_of_an_alloy": true, "strains_along_the_cell_vectors_in_the_plane_percent": [-1.8, -1.8], "principal_strains_in_the_plane_percent": [-1.8, -1.8], "strain_along_the_growth_percent": 0.59, "mean_bonds_A": {"Ta–O": 1.97, "Sb–O": 1.967}, "mean_B_O_B_angles_degrees": {"in the plane": 179.9, "across the plane": 180.0}, "electronic_permittivity_r2scan": 4.12, "share_of_exact_exchange": 0.243, "orbitals_of_the_edges_r2scan": {"valence": {"O 2p": 1.0}, "conduction": {"O 2s": 0.214, "O 2p": 0.133, "Ta 6s": 0.01, "Ta 5d": 0.263, "Sb 5s": 0.378}}, "gap_eV": {"r²SCAN": 3.715, "HSE06": 4.808, "dielectric-dependent hybrid": 5.498, "that hybrid with spin–orbit coupling": 5.484}, "structure_before_relaxing_A": {"symbols": ["O", "O", "O", "O", "O", "O", "O", "O", "O", "O", "O", "O", "Ta", "Sb", "Sb", "Ta", "K", "K", "K", "K"], "cell": [[5.524, 0.0, 0.0], [0.0, 5.524, 0.0], [0.0, 0.0, 8.040941]], "positions": [[1.2429, 1.5191, -0.201048], [4.0049, 1.2429, 0.201048], [1.5191, 4.2811, -0.201048], [4.2811, 4.0049, 0.201048], [0.276167, 0.0, 2.010235], [2.485833, 2.762, 2.010235], [1.2429, 1.5191, 4.221518], [4.0049, 1.2429, 3.819423], [1.5191, 4.2811, 4.221518], [4.2811, 4.0049, 3.819423], [-0.276167, 0.0, 6.030706], [3.038167, 2.762, 6.030706], [0.0, 0.0, 0.0], [2.762, 2.762, 0.0], [0.0, 0.0, 4.020471], [2.762, 2.762, 4.020471], [2.762, 0.0, 2.010235], [0.0, 2.762, 2.010235], [2.762, 0.0, 6.030706], [0.0, 2.762, 6.030706]]}, "structure_after_relaxing_A": {"symbols": ["O", "O", "O", "O", "O", "O", "O", "O", "O", "O", "O", "O", "Ta", "Sb", "Sb", "Ta", "K", "K", "K", "K"], "cell": [[5.524, 0.0, 0.0], [0.0, 5.524, 0.0], [-0.000206, 0.0, 8.000584]], "positions": [[1.382159, 1.383961, 8.000215], [4.140122, 1.382276, 0.000379], [1.383673, 4.141724, 8.000205], [4.141635, 4.140039, 0.000369], [0.000403, -1.2e-05, 1.998149], [2.761494, 2.761988, 2.002143], [1.378019, 1.379724, 4.000671], [4.144262, 1.378039, 3.999923], [1.379532, 4.145961, 4.000661], [4.145775, 4.144276, 3.999913], [5.523391, 1.2e-05, 6.002435], [2.7623, 2.762012, 5.998441], [0.0, -0.0, 0.0], [2.762, 2.762, 0.0], [-0.000103, -0.0, 4.000292], [2.761897, 2.762, 4.000292], [2.762017, 2.9e-05, 2.000142], [-0.00012, 2.762029, 2.00015], [2.761777, -2.9e-05, 6.000442], [-8.6e-05, 2.761971, 6.000434]]}}, {"material": "Sr₀.₅Pb₀.₅Sn₀.₅Ge₀.₅O₃", "is_an_ordered_model_of_an_alloy": true, "strains_along_the_cell_vectors_in_the_plane_percent": [-0.88, -0.88], "principal_strains_in_the_plane_percent": [-0.88, -0.88], "strain_along_the_growth_percent": 1.24, "mean_bonds_A": {"Sn–O": 2.053, "Ge–O": 1.905}, "mean_B_O_B_angles_degrees": {"in the plane": 165.4, "across the plane": 173.7}, "electronic_permittivity_r2scan": 4.86, "share_of_exact_exchange": 0.206, "orbitals_of_the_edges_r2scan": {"valence": {"O 2s": 0.009, "O 2p": 0.656, "Sn 5p": 0.01, "Ge 4p": 0.006, "Pb 6s": 0.318}, "conduction": {"O 2s": 0.172, "O 2p": 0.205, "Sn 5s": 0.338, "Ge 4s": 0.263, "Pb 6s": 0.017}}, "gap_eV": {"r²SCAN": 1.567, "HSE06": 2.217, "dielectric-dependent hybrid": 2.559, "that hybrid with spin–orbit coupling": 2.537}, "structure_before_relaxing_A": {"symbols": ["O", "O", "O", "O", "O", "O", "O", "O", "O", "O", "O", "O", "Sn", "Ge", "Ge", "Sn", "Sr", "Pb", "Sr", "Pb"], "cell": [[5.524, 0.0, 0.0], [0.0, 5.524, 0.0], [0.0, 0.0, 7.92287]], "positions": [[1.2429, 1.5191, -0.198082], [4.0049, 1.2429, 0.198082], [1.5191, 4.2811, -0.198082], [4.2811, 4.0049, 0.198082], [0.276186, 0.0, 1.980718], [2.485814, 2.762, 1.980718], [1.5191, 1.2429, 4.159517], [4.2811, 1.5191, 3.763353], [1.2429, 4.0049, 4.159517], [4.0049, 4.2811, 3.763353], [-0.276186, 0.0, 5.942153], [3.038186, 2.762, 5.942153], [0.0, 0.0, 0.0], [2.762, 2.762, 0.0], [0.0, 0.0, 3.961435], [2.762, 2.762, 3.961435], [2.762, 0.0, 1.980718], [0.0, 2.762, 1.980718], [2.762, 0.0, 5.942153], [0.0, 2.762, 5.942153]]}, "structure_after_relaxing_A": {"symbols": ["O", "O", "O", "O", "O", "O", "O", "O", "O", "O", "O", "O", "Sn", "Ge", "Ge", "Sn", "Sr", "Pb", "Sr", "Pb"], "cell": [[5.524, 0.0, 0.0], [0.0, 5.524, 0.0], [-0.002171, -0.044726, 7.978945]], "positions": [[1.277698, 1.548333, 7.941279], [3.899682, 1.244323, 0.07809], [1.622147, 4.234951, 7.900855], [4.244131, 3.930941, 0.037666], [0.086426, -0.079795, 2.064118], [2.664034, 2.797118, 1.924832], [1.513836, 1.118131, 4.015983], [4.347954, 1.454033, 3.899796], [1.173875, 4.02524, 4.079149], [4.007993, 4.361142, 3.962962], [5.435403, 0.035069, 5.914827], [2.857795, 2.682156, 6.054113], [0.0, -0.0, 0.0], [2.762, 2.762, -0.0], [-0.001085, -0.022363, 3.989473], [2.760915, 2.739637, 3.989473], [2.762431, -0.015228, 1.997977], [0.022549, 2.779393, 1.992747], [2.759398, -0.029498, 5.980968], [-0.024719, 2.69988, 5.986198]]}}], "superlattice": {"thicknesses_A": {"KTa₀.₅Sb₀.₅O₃": 22.0, "Sr₀.₅Pb₀.₅Sn₀.₅Ge₀.₅O₃": 25.9}, "atoms_held": [1, 3, 6, 8, 11, 14, 17, 20, 23, 26, 29, 31, 34, 36, 39, 42, 45, 48, 51, 53, 56, 59, 63, 66, 70, 73, 76, 79, 82, 85, 89, 92, 95, 98, 102, 105, 108, 111, 115, 118], "structure_before_relaxing_A": {"symbols": ["O", "O", "O", "O", "O", "O", "O", "O", "O", "O", "O", "O", "O", "O", "O", "O", "O", "O", "O", "O", "O", "O", "O", "O", "O", "O", "O", "O", "O", "O", "O", "O", "O", "Ta", "Ta", "Ta", "Sb", "Sb", "Sb", "Sb", "Sb", "Ta", "Ta", "Ta", "K", "K", "K", "K", "K", "K", "K", "K", "K", "K", "K", "O", "O", "O", "O", "O", "O", "O", "O", "O", "O", "O", "O", "O", "O", "O", "O", "O", "O", "O", "O", "O", "O", "O", "O", "O", "O", "O", "O", "O", "O", "O", "O", "O", "O", "O", "O", "O", "O", "O", "Sn", "Sn", "Sn", "Ge", "Ge", "Ge", "Ge", "Ge", "Ge", "Ge", "Sn", "Sn", "Sn", "Sr", "Sr", "Sr", "Pb", "Pb", "Pb", "Sr", "Sr", "Sr", "Sr", "Pb", "Pb", "Pb"], "cell": [[5.524, 0.0, 0.0], [0.0, 5.524, 0.0], [-0.007622, -0.14536, 47.933177]], "positions": [[1.374743, 1.238602, 47.932808], [1.382159, 1.383961, 8.000215], [1.381953, 1.383961, 16.000799], [4.139916, 1.382276, 8.000963], [4.13971, 1.382276, 16.001547], [1.376257, 3.996364, 47.932798], [1.383673, 4.141724, 8.000205], [1.383467, 4.141724, 16.000789], [4.141429, 4.140039, 8.000953], [4.141223, 4.140039, 16.001537], [0.000403, -1.2e-05, 1.998149], [0.000197, -1.2e-05, 9.998733], [-9e-06, -1.2e-05, 17.999317], [2.761494, 2.761988, 2.002143], [2.761288, 2.761988, 10.002727], [2.761082, 2.761988, 18.003311], [1.378019, 1.379724, 4.000671], [1.377813, 1.379724, 12.001255], [1.377607, 1.379724, 20.001839], [4.144262, 1.378039, 3.999923], [4.144056, 1.378039, 12.000507], [4.14385, 1.378039, 20.001091], [1.379532, 4.145961, 4.000661], [1.379326, 4.145961, 12.001245], [1.37912, 4.145961, 20.001829], [4.145775, 4.144276, 3.999913], [4.145569, 4.144276, 12.000497], [4.145363, 4.144276, 20.001081], [-0.000609, 1.2e-05, 6.002435], [-0.000815, 1.2e-05, 14.003019], [2.7623, 2.762012, 5.998441], [2.762094, 2.762012, 13.999025], [2.761888, 2.762012, 21.999609], [-0.0, 0.0, 0.0], [-0.000206, 0.0, 8.000584], [-0.000412, 0.0, 16.001168], [2.761794, 2.762, 8.000584], [2.761588, 2.762, 16.001168], [-0.000103, 0.0, 4.000292], [-0.000309, 0.0, 12.000876], [-0.000515, 0.0, 20.00146], [2.761897, 2.762, 4.000292], [2.761691, 2.762, 12.000876], [2.761485, 2.762, 20.00146], [2.762017, 2.9e-05, 2.000142], [2.761811, 2.9e-05, 10.000726], [2.761605, 2.9e-05, 18.00131], [-0.00012, 2.762029, 2.00015], [-0.000326, 2.762029, 10.000734], [-0.000532, 2.762029, 18.001318], [2.761777, -2.9e-05, 6.000442], [2.761571, -2.9e-05, 14.001026], [-8.6e-05, 2.761971, 6.000434], [-0.000292, 2.761971, 14.001018], [-0.000498, 2.761971, 22.001602], [1.27876, 1.581878, 23.958676], [1.276589, 1.537152, 31.937621], [1.274418, 1.492426, 39.916566], [3.898573, 1.233142, 24.074432], [3.896402, 1.188416, 32.053377], [3.894231, 1.14369, 40.032322], [3.899682, 1.244323, 0.07809], [1.623209, 4.268496, 23.918252], [1.621038, 4.22377, 31.897197], [1.618867, 4.179044, 39.876142], [4.243022, 3.91976, 24.034008], [4.240851, 3.875034, 32.012953], [4.23868, 3.830308, 39.991898], [4.244131, 3.930941, 0.037666], [0.085317, 5.433024, 26.06046], [0.083146, 5.388298, 34.039405], [0.080975, 5.343572, 42.01835], [2.662925, 2.785937, 25.921174], [2.660754, 2.741211, 33.900119], [2.658583, 2.696485, 41.879064], [1.512727, 1.10695, 28.012325], [1.510556, 1.062224, 35.99127], [1.508385, 1.017498, 43.970215], [4.346845, 1.442852, 27.896138], [4.344674, 1.398126, 35.875083], [4.342503, 1.3534, 43.854028], [1.172766, 4.014059, 28.075491], [1.170595, 3.969333, 36.054436], [1.168424, 3.924607, 44.033381], [4.006884, 4.349961, 27.959304], [4.004713, 4.305235, 35.938249], [4.002542, 4.260509, 43.917194], [5.436465, 0.068614, 21.932224], [5.434294, 0.023888, 29.911169], [5.432123, -0.020838, 37.890114], [5.429952, -0.065564, 45.869059], [2.856686, 2.670975, 30.050455], [2.854515, 2.626249, 38.0294], [2.852344, 2.581523, 46.008345], [-0.001109, -0.011181, 23.996342], [-0.00328, -0.055907, 31.975287], [-0.005451, -0.100633, 39.954232], [2.760891, 2.750819, 23.996342], [2.75872, 2.706093, 31.975287], [2.756549, 2.661367, 39.954232], [2.762, 2.762, -0.0], [-0.002194, -0.033544, 27.985815], [-0.004365, -0.07827, 35.96476], [-0.006536, -0.122996, 43.943705], [2.759806, 2.728456, 27.985815], [2.757635, 2.68373, 35.96476], [2.755464, 2.639004, 43.943705], [2.761322, -0.026409, 25.994319], [2.759151, -0.071135, 33.973264], [2.75698, -0.115861, 41.952209], [0.02144, 2.768212, 25.989089], [0.019269, 2.723486, 33.968034], [0.017098, 2.67876, 41.946979], [2.76046, 0.004047, 21.998365], [2.758289, -0.040679, 29.97731], [2.756118, -0.085405, 37.956255], [2.753947, -0.130131, 45.9352], [5.498172, 2.688699, 29.98254], [5.496001, 2.643973, 37.961485], [5.49383, 2.599247, 45.94043]]}, "structure_after_relaxing_A": {"symbols": ["O", "O", "O", "O", "O", "O", "O", "O", "O", "O", "O", "O", "O", "O", "O", "O", "O", "O", "O", "O", "O", "O", "O", "O", "O", "O", "O", "O", "O", "O", "O", "O", "O", "Ta", "Ta", "Ta", "Sb", "Sb", "Sb", "Sb", "Sb", "Ta", "Ta", "Ta", "K", "K", "K", "K", "K", "K", "K", "K", "K", "K", "K", "O", "O", "O", "O", "O", "O", "O", "O", "O", "O", "O", "O", "O", "O", "O", "O", "O", "O", "O", "O", "O", "O", "O", "O", "O", "O", "O", "O", "O", "O", "O", "O", "O", "O", "O", "O", "O", "O", "O", "Sn", "Sn", "Sn", "Ge", "Ge", "Ge", "Ge", "Ge", "Ge", "Ge", "Sn", "Sn", "Sn", "Sr", "Sr", "Sr", "Pb", "Pb", "Pb", "Sr", "Sr", "Sr", "Sr", "Pb", "Pb", "Pb"], "cell": [[5.524, 0.0, 0.0], [0.0, 5.524, 0.0], [-0.007622, -0.14536, 47.933177]], "positions": [[1.399157, 1.271663, 47.899081], [1.382159, 1.383961, 8.000215], [1.380034, 1.380193, 15.99915], [4.139916, 1.382276, 8.000963], [4.141587, 1.379056, 16.003513], [1.417988, 4.002514, 47.884554], [1.383673, 4.141724, 8.000205], [1.381188, 4.139801, 15.997384], [4.141429, 4.140039, 8.000953], [4.142548, 4.138836, 16.002012], [0.007428, 0.006259, 1.996497], [0.000197, -1.2e-05, 9.998733], [0.006199, -0.007517, 18.000706], [2.758652, 2.773966, 1.96081], [2.761288, 2.761988, 10.002727], [2.75406, 2.759303, 18.004619], [1.379239, 1.382398, 3.983219], [1.377813, 1.379724, 12.001255], [1.414739, 1.333955, 20.032052], [4.149074, 1.384755, 3.97902], [4.144056, 1.378039, 12.000507], [4.146204, 1.373952, 20.003374], [1.37672, 4.151612, 3.985261], [1.379326, 4.145961, 12.001245], [1.377761, 4.138324, 20.034622], [4.146741, 4.154077, 3.98126], [4.145569, 4.144276, 12.000497], [4.107404, 4.175036, 20.016858], [-0.000736, 0.00375, 6.002636], [-0.000815, 1.2e-05, 14.003019], [2.763582, 2.764921, 5.98597], [2.762094, 2.762012, 13.999025], [2.779992, 2.743279, 21.991788], [-0.003385, 0.016097, 0.047903], [-0.000206, 0.0, 8.000584], [0.00018, -0.002794, 15.988141], [2.761794, 2.762, 8.000584], [2.761166, 2.759518, 16.007681], [0.001093, 0.006249, 4.009742], [-0.000309, -0.0, 12.000876], [-0.001329, -0.006906, 19.981326], [2.762531, 2.76869, 3.951824], [2.761691, 2.762, 12.000876], [2.763664, 2.754045, 20.03507], [2.761839, 0.008818, 1.971574], [2.761811, 2.9e-05, 10.000726], [2.761763, -0.00466, 17.992242], [0.001296, 2.772849, 1.962115], [-0.000326, 2.762029, 10.000734], [-0.000733, 2.757423, 18.005128], [2.76245, 0.003617, 5.988677], [2.761571, -2.9e-05, 14.001026], [0.000538, 2.765059, 5.988417], [-0.000292, 2.761971, 14.001018], [0.000401, 2.754924, 22.086662], [1.416886, 1.444725, 23.97837], [1.276589, 1.537152, 31.937621], [1.268286, 1.500426, 39.940533], [3.988433, 1.325856, 24.025455], [3.896402, 1.188416, 32.053377], [3.885196, 1.132108, 40.036622], [4.1018, 1.396471, -0.016482], [1.532891, 4.173862, 23.952616], [1.621038, 4.22377, 31.897197], [1.630185, 4.184575, 39.906845], [4.10728, 4.050027, 24.015362], [4.240851, 3.875034, 32.012953], [4.250797, 3.816752, 40.004366], [4.123959, 4.127619, -0.027424], [0.054559, 5.44832, 26.05931], [0.083146, 5.388298, 34.039405], [0.054264, 5.359192, 42.041954], [2.693458, 2.767819, 25.925333], [2.660754, 2.741211, 33.900119], [2.685147, 2.68458, 41.911645], [1.526421, 1.094129, 28.003818], [1.510556, 1.062224, 35.99127], [1.516308, 1.005227, 44.00087], [4.374231, 1.473215, 27.905702], [4.344674, 1.398126, 35.875083], [4.353021, 1.350975, 43.946066], [1.149194, 3.99498, 28.042498], [1.170595, 3.969333, 36.054436], [1.159291, 3.913331, 44.036834], [3.990447, 4.371551, 27.96282], [4.004713, 4.305235, 35.938249], [4.005219, 4.264589, 43.977583], [5.49238, -0.001634, 21.943082], [5.446333, 0.018611, 29.908932], [5.432123, -0.020838, 37.890114], [5.496784, -0.117969, 45.936758], [2.851266, 2.675126, 30.047536], [2.854515, 2.626249, 38.0294], [2.782105, 2.616156, 46.047922], [0.000831, -0.010193, 24.002308], [-0.00328, -0.055907, 31.975287], [-0.005638, -0.102603, 39.965665], [2.75841, 2.751521, 23.999575], [2.75872, 2.706093, 31.975287], [2.760619, 2.657415, 39.966949], [2.7633, 2.773369, 0.064761], [-0.004408, -0.029082, 27.980434], [-0.004365, -0.07827, 35.96476], [-0.000523, -0.122699, 43.978678], [2.760935, 2.731775, 27.980228], [2.757635, 2.68373, 35.96476], [2.76002, 2.636501, 43.985752], [2.764076, -0.013996, 25.958646], [2.759151, -0.071135, 33.973264], [2.758539, -0.120956, 41.980914], [0.020788, 2.774796, 25.965351], [0.019269, 2.723486, 33.968034], [0.017456, 2.671264, 41.972434], [2.763043, -0.006132, 22.125611], [2.757623, -0.038451, 29.977077], [2.756118, -0.085405, 37.956255], [2.753405, -0.131782, 45.9989], [5.499665, 2.691927, 29.969496], [5.496001, 2.643973, 37.961485], [5.518535, 2.637079, 45.985157]]}}, "run_times": ["r²SCAN relaxation of a strained layer in the DFT code, 4 runs (20 atoms): 27 to 54 s each on 16 vCPUs (AMD EPYC).", "r²SCAN bands and permittivity of a strained layer in the DFT code, 2 runs (20 atoms): 71 to 76 s each on 16 vCPUs (AMD EPYC).", "r²SCAN, HSE06, dielectric-dependent hybrid and spin–orbit levels of a strained layer in the DFT code, 2 runs (20 atoms): 163 to 250 s each on 16 vCPUs (AMD EPYC, Intel Xeon).", "r²SCAN relaxation of the superlattice (120 atoms): 185 s on 16 vCPUs (AMD EPYC)."]}